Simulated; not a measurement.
{"formula": "Sc2Ni3Si5", "space_group": "Cmc2_1", "property": "Bader charges", "method": {"name": "r²SCAN, with Bader's analysis of the density", "program": "our DFT code", "known_error": "In our tests on over 100 crystals, our DFT code's and VASP's mean charges of an element differed by 0.01 e in the median, and by about 0.3 e at most, in perchlorates, where our DFT code's match a calculation with all the electrons."}, "notes": ["Sites are numbered by element in the order of the structure's list, and are given only where an element's atoms differ by 0.05 e or more.", "A Bader charge is not an oxidation state: in a salt it's usually smaller, and in an alloy it also counts how the atoms share the space.", "Our own script averages the atoms' charges, and gives any maximum of the density on a bond between two like atoms of a non-metal or metalloid to those atoms.", "Electrons between the atoms, as in an electride, count as an atom's unless the density has a maximum there."], "values": {"mean_charges_e": {"Sc": 1.54, "Ni": -0.96, "Si": -0.04}, "charges_of_unlike_sites_e": {"Ni1": -0.99, "Ni2": -0.89, "Ni3": -1.0, "Si1": -0.1, "Si2": 0.17, "Si3": -0.12, "Si4": 0.13, "Si5": -0.26}, "mean_basin_volumes_Å3": {"Sc": 10.1, "Ni": 14.1, "Si": 14.8}}, "structure": {"cell": {"a": 3.862, "b": 22.461, "c": 6.307}, "sites": [["Sc", "4a", 0, 0.0227, 0], ["Sc", "4a", 0, 0.3263, 0.0092], ["Ni", "4a", 0, 0.1078, 0.263], ["Ni", "4a", 0, 0.2773, 0.4706], ["Ni", "4a", 0, 0.4467, 0.2237], ["Si", "4a", 0, 0.0957, 0.6289], ["Si", "4a", 0, 0.2051, 0.185], ["Si", "4a", 0, 0.2158, 0.7747], ["Si", "4a", 0, 0.3812, 0.5235], ["Si", "4a", 0, 0.4491, 0.8408]], "relaxed_in": "r²SCAN", "starting_structure": "a calculated one from the Alexandria database"}, "ground_state": {"method": "r²SCAN", "program": "our DFT code", "energy_above_hull_meV_per_atom": 67, "magnetic_order": "none"}, "notes_on_the_results": {"notes": ["The remaining notes are on the crystal's structure and ground state.", "The crystal lies 67 meV per atom above another structure of this formula, one built by analogy with a form of Sc₂Co₃Si₅, in space group Ibam."]}, "run_times": {"this_property": ["Our DFT code, r²SCAN single point with Bader charges (20 atoms, 360 k-points): 55 s on 16 vCPUs (Intel Xeon)."]}}